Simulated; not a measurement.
{"series": "on amorphous InGaZnO₄ with 6.9 OH per nm²: first M(NEtMe)₄ binds at O–H and loses NEtMe as HNEtMe; and in this step the grafted group loses NEtMe as HNEtMe to another O–H", "what_changes": "the central atom M", "about": "These values are gathered from the members' own records, and the series may have further members that aren't given here. A pair of members is compared in the methods that have both. The methods disagree on it if two put it in opposite orders, each by more than any stated margin, and it's otherwise too close to tell if one is within that margin. Signs are counted likewise. A percentage is null where the mean size is within the margin. Agreement between methods doesn't show that they're right.", "quantities": [{"quantity": "the reaction energy, in eV", "methods_and_checks": ["Plane-wave PAW DFT on slabs in the DFT code, with no zero-point terms. A learned potential proposed the structures, r²SCAN+rVV10 converged them, and any other method is a single point on those. This sort of step missed our check against measurements. Against 4 measured apparent activation energies, of silanes with silica's OH and of water with Al–CH₃, with zero-point terms added, r²SCAN+rVV10 was off by 0.27 eV on average (31% of their mean size), and too low in 2. On the same structures the error was 0.26 eV (30%) in HSE06-D3(BJ), 0.28 eV (33%) in rev-vdW-DF2, 0.48 eV (56%) in RPBE. Of 5 differences over 0.3 eV between those cases, r²SCAN+rVV10 had the right sign in 3, and was off by 0.45 eV (55%) on average. One reference was measured in supercritical CO₂, and one is our slope through two measured rates. No barrier of a metal precursor, or on a nitride, was checked. As a rough test of energies, one molecule's ligand exchanges in r²SCAN+rVV10 released this share of a whole cycle's measured heat, which includes the film's condensation: 72% for Al₂O₃. RPBE has no dispersion term, so can put a state that dispersion binds, as it does a large adsorbed molecule, far too high. The methods' agreement is therefore also counted without it."], "members": [{"member": "Hf", "note": "Its own record lists a doubt. Its step draws two distant sites together, and its energies may be far lower at a closer pair. Its path starts with a bond already parted, so its barrier may be only a later part's. Its largest rise ends at a product far above its lowest. It lies at whichever site of one amorphous patch its own search chose, so a difference from another member can be that of their sites.", "r²SCAN+rVV10": 0.92, "HSE06-D3(BJ)": 1.0, "rev-vdW-DF2": 0.9, "RPBE": 0.34}, {"member": "Zr", "note": "Its own record lists a doubt. Its step draws two distant sites together, and its energies may be far lower at a closer pair. It lies at whichever site of one amorphous patch its own search chose, so a difference from another member can be that of their sites.", "r²SCAN+rVV10": 0.49, "HSE06-D3(BJ)": 0.37, "rev-vdW-DF2": 0.33, "RPBE": -0.96}], "agreement": {"margin": 0.03, "all methods but RPBE": {"on_each_member's_sign": {"agree": 2, "disagree": 0}, "on_each_pair's_order": {"agree": 1, "disagree": 0}}, "all methods": {"on_each_member's_sign": {"agree": 1, "disagree": 1}, "on_each_pair's_order": {"agree": 1, "disagree": 0}}, "HSE06-D3(BJ) against r²SCAN+rVV10": {"on_each_member's_sign": {"agree": 2, "disagree": 0}, "on_each_pair's_order": {"agree": 1, "disagree": 0}, "mean_difference": -0.02, "mean_absolute_difference_as_percent_of_the_mean_size": 14.2, "mean_absolute_difference_in_changes_between_members_as_percent_of_their_mean_size": 46.5}, "rev-vdW-DF2 against r²SCAN+rVV10": {"on_each_member's_sign": {"agree": 2, "disagree": 0}, "on_each_pair's_order": {"agree": 1, "disagree": 0}, "mean_difference": -0.09, "mean_absolute_difference_as_percent_of_the_mean_size": 12.8, "mean_absolute_difference_in_changes_between_members_as_percent_of_their_mean_size": 32.6}, "RPBE against r²SCAN+rVV10": {"on_each_member's_sign": {"agree": 1, "disagree": 1}, "on_each_pair's_order": {"agree": 1, "disagree": 0}, "mean_difference": -1.02, "mean_absolute_difference_as_percent_of_the_mean_size": 144.0, "mean_absolute_difference_in_changes_between_members_as_percent_of_their_mean_size": 202.3}}}]}